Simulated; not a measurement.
{"formula": "Nb3Al2C", "space_group": "P4_132", "property": "dilute substitutional solute", "of": {"solute": "Co"}, "method": {"name": "r²SCAN supercell, relaxed in a fixed cell and corrected for its strain", "program": "dft", "known_error": "In pure non-magnetic metals, plain r²SCAN missed 22 measured heats of solution by 0.13 eV on average and up to 0.5, 32 changes of volume by 0.6 Å³ and up to 3.8, with transition metals' the worst, and 18 bindings with a vacancy by 0.07 eV and up to 0.2, and all three heats at saturation were 0.3 to 0.7 eV too high; no compound was checked."}, "notes": ["One atom of Co took the place of one of Al or Nb or C in a supercell of 48 atoms that repeats every 10.0 Å, and the atoms were relaxed in the fixed cell. Each of three unlike sites was calculated."], "structure": {"cell": {"a": 7.095}, "sites": [["Nb", "12d", 0.125, 0.2056, 0.4556], ["Al", "8c", 0.0708, 0.0708, 0.0708], ["C", "4a", 0.375, 0.375, 0.375]], "relaxed_in": "r²SCAN", "starting_structure": "a calculated one from the Materials Project"}, "values": {"replaces": "Al", "heat_of_solution_from_its_element_eV": 0.06, "chemical_potential_of_the_replaced_atom_for_that_heat_from_its_element_eV": -0.69, "heat_of_solution_at_saturation_eV": 0.83, "change_of_volume_Å3_per_solute_atom": -3.1, "solute_moment_μB": 1.3}, "ground_state": {"method": "r²SCAN", "program": "dft", "energy_above_hull_meV_per_atom": 0, "magnetic_order": "none"}, "notes_on_the_results": {"notes": ["Its heat of solution on Al is 0.06 eV, counted from ferromagnetic fcc Co (space group Fm-3m, lower in r²SCAN than its usual form). That is for the growth of the host that favours the solute most, with a chemical potential, counted from the element at 0 K, of −0.69 eV for Al, in equilibrium with solid Nb₂Al from the Materials Project and solid Nb₂C from the Materials Project. The heat would be 1.64 eV on Nb and 2.49 eV on C, in the growth that favours each. So those differences needn't be site preferences. The Co prefers the site of Al to that of Nb by 1.87 eV where the host is grown poorest in Al, the site of Al to that of Nb by 1.38 eV where it is poorest in Nb, and the site of Al to that of Nb by 1.67 eV where it is poorest in C. At saturation the heat on Al is 0.83 eV, with chemical potentials, counted from the elements at 0 K, of −0.78 eV for Co and −0.69 eV for Al, in equilibrium with solid Nb₂Al from the Materials Project, solid Nb₃CoAl₂C (structure by analogy) and solid Nb₂C from the Materials Project. That heat depends on how stable solid Nb₃CoAl₂C really is, for which only a predicted structure was used. The higher the heat at saturation, the less dissolves. r²SCAN puts the magnetic metal Co too low in energy beside many of its compounds, so a heat that is counted from it may be some tenths of an eV too high, above all where the solute loses its moment.", "With the Co on Al, relaxing moves the nearest atoms: 3 Al by 0.13 Å inwards; 9 Nb by 0.01 Å inwards on average. The Co ends 0.06 Å off the site, and as nearest neighbours has 3 Al at 2.48 Å and 9 Nb at 2.87 to 3.03 Å. By the cell's stress and the host's bulk modulus, each atom of Co would shrink the crystal by 3.1 Å³, or 21% of a mean atom's volume. The Co has a moment of 1.34 μB. A real solute's may fluctuate or be screened, which this calculation can't show, and its size and heat depend on it. The cell has a net moment of 1.21 μB, along the solute's.", "On Nb the Co would change the volume by −6.0 Å³, has a moment of 1.53 μB, and has 2 C at 2.10 Å. On C it would change the volume by +13.5 Å³, has a moment of 0.98 μB, and has 6 Nb at 2.38 Å.", "No site between the atoms was calculated. Each cell was relaxed again after the Co had been pushed 0.3 Å off its place, so that no symmetry could hold it. That gained no more than 0.02 eV. A lower form may still have been missed. Zero-point motion and the entropy of vibrations are left out."]}, "run_times": {"this_property": ["Choice of a supercell: 2 s on 16 vCPUs (Intel Xeon).", "r²SCAN single point, 9 runs: from 13 s (24 atoms, 432 k-points) to 3.9 min (48 atoms, 6×6×6 k-mesh, spin-polarised) on 16 vCPUs (AMD EPYC), summing to 11 min.", "r²SCAN relaxation in a fixed cell, 12 runs (48 atoms, 3×3×3 k-mesh): from 19 s (4 steps) to 2.6 min (spin-polarised, 6 steps) on 16 vCPUs (AMD EPYC), summing to 12 min.", "Together these used 6.1 vCPU-hours.", "Its runs, timed or not, include those on the perfect crystal, but not any shared ones behind its elements' energies and its competing phases."]}}